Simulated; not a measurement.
{"formula": "Bi8Te9", "space_group": "R-3m", "property": "core-level shift in X-ray photoemission", "of": {"line": "Bi 4f", "reference": "bismuth, in space group 166"}, "method": {"name": "r²SCAN without spin–orbit coupling, with a core electron lifted to the Fermi level on one atom in a supercell of 272 atoms, and the valence electrons relaxed (ΔSCF). Our own script subtracts the reference crystal's result", "program": "VASP 6.6.1", "known_error": "In our tests on 43 lines of metals it missed the measured shifts by 0.3 eV on average, and Pd's and Pt's in intermetallics were about 0.6 too high."}, "notes": ["The sites of Bi are numbered as the structure lists them, and a value without a site is the mean over its atoms.", "A positive shift is a higher binding energy than the reference's. The initial-state part is from the level's depth in the ground state, and the screening part is positive where the hole is screened less well than in the reference. Satellites, vibrations and surfaces are left out.", "The level's depth is from the crystal's own cell, and the screening part from two runs of the supercell with the same settings, with the hole and without. There the hole's atom is a species of its own, and the others may have softer PAW files.", "The reference was calculated at its measured structure."], "caution": "Some of these results are doubtful; see the notes after them.", "values": {"binding_energy_from_the_fermi_level_eV": 157.81, "binding_energy_shift_eV": 0.81, "initial_state_part_eV": 0.76, "screening_part_eV": 0.05, "binding_energy_from_the_fermi_level_by_site_eV": {"Bi1": 158.05, "Bi2": 156.87, "Bi3": 158.18, "Bi4": 158.14}, "binding_energy_shift_by_site_eV": {"Bi1": 1.05, "Bi2": -0.13, "Bi3": 1.18, "Bi4": 1.14}, "initial_state_part_by_site_eV": {"Bi1": 1.04, "Bi2": -0.14, "Bi3": 1.07, "Bi4": 1.06}, "screening_part_by_site_eV": {"Bi1": 0.02, "Bi2": 0.01, "Bi3": 0.11, "Bi4": 0.08}, "counted_from": "the Fermi level", "reference_counted_from": "the Fermi level"}, "structure": {"cell": {"a": 4.414, "c": 105.661}, "sites": [["Bi", "6c", 0, 0, 0.1176], ["Bi", "6c", 0, 0, 0.1745], ["Bi", "6c", 0, 0, 0.3526], ["Bi", "6c", 0, 0, 0.4126], ["Te", "3a", 0, 0, 0], ["Te", "6c", 0, 0, 0.0632], ["Te", "6c", 0, 0, 0.2348], ["Te", "6c", 0, 0, 0.298], ["Te", "6c", 0, 0, 0.4672]], "relaxed_in": "r²SCAN+rVV10", "starting_structure": "a calculated one from the Materials Project"}, "ground_state": {"method": "r²SCAN+rVV10", "program": "our DFT code", "energy_above_hull_meV_per_atom": 1, "magnetic_order": "none"}, "notes_on_the_results": {"notes": ["The supercell has few carriers with which to screen the hole at Bi2, and its Fermi level rises by 0.2 eV, so the energy may be too high by up to that much.", "In the supercell of the reference, bismuth, the hole raises the Fermi level by 0.3 eV, so these energies may all be too low by up to that much.", "The remaining notes are on the crystal's structure and ground state.", "The ground state's bands, in r²SCAN+rVV10, touch or overlap only slightly, and that functional can close a real gap.", "Spin–orbit coupling takes the ground state's density of states at the Fermi level from 0.01 to 0.07 per eV per atom."]}, "run_times": {"this_property": ["VASP, r²SCAN ground state with its core levels, 2 runs: 60 s (2 atoms, 15×15×15 k-mesh) and 23 min (17 atoms, 169 k-points) on 16 vCPUs.", "VASP, r²SCAN ΔSCF core-level binding energy from a ground state and a core-hole run, 5 runs: from 3.5 min (32 atoms, 3×3×3 k-mesh) to 7.7 h (272 atoms, 4 k-points) on 16 vCPUs (AMD EPYC), summing to 25 h.", "Together these used 413 vCPU-hours.", "Its runs, timed or not, include those on its reference."]}}